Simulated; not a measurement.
{"formula": "MnP4O12", "space_group": "P2_1", "property": "piezoelectric response", "method": {"name": "r²SCAN+U (U = 1.7 eV on Mn), from the Berry phases and stresses of strained cells, the Born charges and the vibrations at Γ, at 0 K, with those charges from Berry phases, and with the electronic permittivity in HSE06, in its magnetic order", "program": "dft", "known_error": "In our tests of r²SCAN on three crystals like wurtzite, d₃₃ was 2 to 20% from the measured one, and a soft crystal's coefficients, or those whose electrons' and atoms' parts largely cancel, can be much further off; none of those tests was on a magnet."}, "notes": ["Perturbation theory here doesn't take r²SCAN with spin, so the electronic permittivity, on which k² and g rest in part, is HSE06's. In our tests HSE06's electronic permittivity was 5% below the measured one in MnO, and 7 to 25% below PBEsol+U's in four oxides.", "The coefficients are the independent ones of one domain, in Voigt's notation, with x along a and y in the plane of a and b. e is for a held strain, and d for a free crystal. Both change sign in the inverted crystal.", "The remaining notes are on the crystal's structure and ground state.", "In our tests on oxides, the gap in r²SCAN with a U missed measured ones by 0.5 eV on average, and was about as often too wide as too narrow.", "r²SCAN+U can choose the wrong magnetic order, or give one to a crystal that really has none."], "caution": "The crystal's structure or ground state is in some doubt; see the notes after the results.", "values": {"largest_longitudinal_e_C_per_m2": 0.16, "largest_longitudinal_d_pC_per_N": 3.0, "largest_shear_d_pC_per_N": 4.1, "size_of_hydrostatic_d_pC_per_N": 2.9, "largest_longitudinal_g_mV_m_per_N": 60.6, "largest_thickness_coupling_k2_percent": 0.7, "largest_shear_thickness_coupling_k2_percent": 0.7, "largest_clamped_film_e31f_C_per_m2": 0.11, "largest_harvesting_figure_GPa": 0.25, "e_C_per_m2": {"e14": 0.0, "e16": 0.04, "e21": -0.01, "e22": 0.15, "e23": 0.09, "e25": 0.05, "e34": 0.08, "e36": 0.02}, "d_pC_per_N": {"d14": 0.4, "d16": 1.3, "d21": -1.2, "d22": 1.6, "d23": 2.4, "d25": 1.7, "d34": 4.0, "d36": 0.8}, "elastic_constants_GPa": {"C11": 109, "C12": 26.9, "C13": 21.8, "C22": 109, "C23": 3.4, "C33": 37.4, "C44": 22.1, "C55": 27.6, "C66": 35.8, "C15": 15.0, "C25": -2.7, "C35": 11.3, "C46": -3.5}}, "structure": {"cell": {"a": 5.018, "b": 13.242, "c": 7.259, "beta": 101.63}, "sites": [["Mn", "2a", 0.009, -0.0001, 0.0139], ["P", "2a", 0.2758, 0.5943, 0.3624], ["P", "2a", 0.3854, 0.9449, 0.4103], ["P", "2a", 0.4686, 0.3633, 0.9303], ["P", "2a", 0.4816, 0.136, 0.949], ["O", "2a", 0.1228, 0.5086, 0.2431], ["O", "2a", 0.1336, 0.9829, 0.273], ["O", "2a", 0.1365, 0.688, 0.3862], ["O", "2a", 0.1968, 0.3781, 0.9835], ["O", "2a", 0.2139, 0.1212, 1.0091], ["O", "2a", 0.2827, 0.5785, 0.9344], ["O", "2a", 0.3037, 0.9272, 0.9624], ["O", "2a", 0.3531, 0.8945, 0.5813], ["O", "2a", 0.4192, 0.5429, 0.5536], ["O", "2a", 0.4423, 0.7511, 0.0211], ["O", "2a", 0.4464, 0.3756, 0.7135], ["O", "2a", 0.4586, 0.1149, 0.7354]], "relaxed_in": "r²SCAN+U (U = 1.7 eV on Mn)", "starting_structure": "a calculated one from the Alexandria database"}, "ground_state": {"method": "r²SCAN+U", "program": "dft", "energy_above_hull_meV_per_atom": 41, "magnetic_order": "ferromagnetic", "kind_of_order_is_decided_in_this_method": false}, "notes_on_the_results": {"notes": ["The longitudinal e is largest in size along (x, y, z) = (0.18, 0.84, 0.52), at +0.16 C/m². Of that, +0.05 comes from the electrons with the atoms held, and +0.11 from the atoms' shifts, to which the vibration at 456 cm⁻¹ (65% O and 31% P, by kinetic energy) gives +0.09.", "A plate's most nearly longitudinal thickness vibration has a coupling k² of up to 0.7%, with the plate's normal along (x, y, z) = (0.08, 0.56, 0.83). Along it, the static permittivity with the cell held is 5.5, and the stiffness against stretching is 50 GPa. A shear thickness vibration's k² is up to 0.7%, with the normal along (x, y, z) = (0.13, 0.00, 0.99). Its motion is along (x, y, z) = (0.00, 1.00, 0.00), with an e of 0.09 C/m² in size and a stiffness at zero field of 21.4 GPa. The static permittivity along that normal is 5.8.", "In a film that its substrate holds in the plane, the transverse coefficient e₃₁,f, which is the charge on its faces for a stretch in the plane, is up to 0.11 C/m² in size, with the film's normal along b. With that normal, e₃₁,f is +0.11 C/m² for a stretch along (x, y, z) = (0.35, 0.00, 0.94), against −0.07 for one across that. Of the +0.11, +0.04 comes from the electrons with the atoms held, and +0.07 from the atoms' shifts, to which the vibration at 480 cm⁻¹ (53% O, 25% P and 21% Mn, by kinetic energy) gives +0.14. The harvesting figure e₃₁,f²/ε is up to 0.25 GPa, with the normal along b, where the film's relative permittivity is 5.1.", "In size, the largest longitudinal d is 3.0 pC/N, along (x, y, z) = (0.16, 0.66, 0.73). The largest voltage coefficient g of a plate with electrodes on its faces, which is d over the free crystal's permittivity, both along its normal, is 60.6 mV m/N, along (x, y, z) = (0.07, 0.69, 0.72). The largest shear coefficient of any cut is 4.1 pC/N in size, with the field along (x, y, z) = (0.21, 0.00, 0.98), and the shear in a plane that contains the field. The hydrostatic coefficient, which is the polarisation that an equal pressure on all sides gives, is 2.9 pC/N in size. For a field along the polar axis, in whichever sense gives the larger result, the least of the three principal strain coefficients is −1.4 pC/N.", "For comparison, the crystal was relaxed again and calculated wholly in PBEsol, with a U of 3.9 eV on Mn. Its volume there is 1.7% larger. Its gap on the k-mesh is then 1.01 eV. That gives a largest longitudinal e of 0.14 C/m² and d of 3.0 pC/N. That relaxation, and any run in PBEsol with phonons or Berry phases, count in this record's times, but not in its values.", "The remaining notes are on the crystal's structure and ground state.", "Another structure of this formula, one from the Materials Project in space group Pbcn, lies 9 meV per atom below the crystal.", "The magnetic order is undecided, since the lowest states are too close to rank with confidence."]}, "run_times": {"this_property": ["r²SCAN+U finite-difference Γ-point phonons with their ground state (34 atoms, 30 k-points, spin-polarised): 97 min on 16 vCPUs (Intel Xeon).", "r²SCAN+U single point with Berry-phase polarisation, 112 runs (34 atoms, spin-polarised): from 27 s (72 k-points) to 3.1 min (105 k-points) on 16 vCPUs, summing to 1.8 h.", "HSE06 single point (34 atoms, 12 k-points, spin-polarised): 2.0 min on 16 vCPUs (Intel Xeon).", "HSE06 DFPT permittivity and Born charges with their ground state (34 atoms, 12 k-points, further k-points of its own for the field's response, spin-polarised): 4.6 min on 32 vCPUs (AMD EPYC).", "PBEsol+U single point (34 atoms, 20 k-points, spin-polarised): 18 s on 4 vCPUs (AMD EPYC).", "PBEsol+U single point (34 atoms, 80 k-points, spin-polarised): 45 s on 16 vCPUs (Intel Xeon).", "PBEsol+U relaxation (34 atoms, 20 k-points, spin-polarised, 9 steps): 33 s on 16 vCPUs (Intel Xeon).", "PBEsol+U single point with band energies, 2 runs (34 atoms, 80 k-points, spin-polarised): 27 s (bands at 21 k-points) and 45 s (bands at 79 k-points) on 16 vCPUs (AMD EPYC).", "PBEsol+U DFPT Γ-point phonons, permittivity and Born charges with their ground state (34 atoms, 48 k-points, further k-points of its own for the field's response, spin-polarised): 7.2 min on 16 vCPUs (AMD EPYC).", "PBEsol+U single point with Berry-phase polarisation, 9 runs (34 atoms, 105 k-points, spin-polarised): 31 s to 3.2 min each on 16 vCPUs (Intel Xeon), summing to 12 min.", "Together these used 64 vCPU-hours."]}}